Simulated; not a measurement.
{"fragment": "SiH3SiH2SiH2", "formula": "Si3H7", "face": "Mo₅Si₃(110)", "about": "Part of a network of reactions for the thermal atomic layer deposition of Mo5Si3 on itself. The slab was cut from the crystal at rev-vdW-DF2's lattice (a = 9.661, c = 4.905 Å), and is 6.8 Å thick, with its lowest 39% of atoms held and Si outermost. In rev-vdW-DF2 it had the lowest surface energy of 18 endings of 3 low-index faces that aren't polar, each in its smallest cell, at chemical potentials midway between those of the film's equilibria with its two neighbouring solids. In rev-vdW-DF2's tests of this slab with Cl, CO and an adatom, a finer k-mesh than the energies' moved an energy of adsorption by up to 0.01 eV (0.7%), a wider cell (where the site was the same) by 0.010 eV (0.5%), and more held layers by 0.11 eV (5.8%), where the percentages are of those energies' mean size.", "method": "Plane-wave PAW DFT. rev-vdW-DF2 made the structures and vibrations, from starts that learned potentials proposed, and r²SCAN+rVV10, optB88-vdW and RPBE are single points on those structures. optB88-vdW is close kin to rev-vdW-DF2, so their agreement shows little, and RPBE has no dispersion, so it binds large fragments too weakly. A star marks what is adsorbed. Each fragment is alone in its cell on a clean face, where a film that grows is crowded and rough. Energies are electronic, with no zero-point energy unless they say so. The slab is Mo30Si24, with its lowest 21 atoms held, in a cell of 1.01 nm² by 22.5 Å, with a dipole correction. Its k-mesh is 2×2 shifted for structures and 3×3 for energies, which are extrapolated from a Gaussian smearing of 0.2 eV. Each energy had a search for lower electronic states. rev-vdW-DF2's also tested for a magnet, and the other methods have spin only where it found one. Free molecules and solids were relaxed in rev-vdW-DF2 too, in cells and meshes of their own, and each method has one cutoff for them and the slab. Atoms count as bonded within 1.22 times the sum of their covalent radii plus 0.1 Å, and hollows of different stacking aren't told apart. Wavenumbers are with the slab held still, so by the reduced mass the stretch of a bond to one of its atoms is too low, by up to about half where that atom is much the lighter.", "search": "The learned potential PET-MAD relaxed 112 starts, which were made by docking it at random sites. It then tried 64 changes to the lowest. Another learned potential relaxed 144 more starts. DFT relaxed 4 of the proposed structures.", "known_errors": ["Against 9 binding energies of H, O and small molecules on Ru, Rh and Ir, derived from measurements, the mean absolute error was 0.33 eV (29% of the mean size) in rev-vdW-DF2, 0.49 (43%) in r²SCAN+rVV10, 0.33 (29%) in optB88-vdW and 0.29 (25%) in RPBE. In rev-vdW-DF2, all of them were too strong. RPBE's error is mostly that of NH₃ and two alkanes, which it binds too weakly or not at all. In rev-vdW-DF2, 7 differences between them of over 0.2 eV (0.61 on average) were 25% off, and 100% had the right sign. So rev-vdW-DF2 missed our pass mark (0.2 eV and 25%, with differences under 50% off and 85% right in sign). Trends between faces are barely tested. No measured case had a halogen, a precursor or a large ligand, or was on Mo or a compound.", "A random 75 early fragments were searched again, about three times as hard and from another seed. In rev-vdW-DF2 that found a state over 0.1 eV lower (3% of a mean formation energy) in 6 of them, by at most 0.8 eV. The larger ones among them had had about 50 to 65 starts on PET-MAD, where later ones have 112."], "first_starts_that_became_something_else_on_PET-MAD": {"SiH2SiH2SiH2* + H*": 26, "SiH3SiHSiH2* + H*": 20, "SiH3SiH2SiH* + H*": 9, "SiH3SiHSiH* + 2 H*": 2, "others": 5}, "formation_energy_eV": {"reaction": "3 SiH4(g) → SiH3SiH2SiH2* + 2.5 H2(g)", "rev-vdW-DF2": -1.75, "r²SCAN+rVV10": -1.9, "optB88-vdW": -1.37, "RPBE": -0.4, "range": "1.50 eV, 111% of their mean size (0.53 eV without RPBE)", "signs": "agree"}, "in_rev-vdW-DF2": {"bonded": "Si to 1 Mo and 1 Si; Si to 2 Mo and 1 Si (×2); H to 1 Mo (×3)", "bonds_to_the_slab_Å": {"Si1–Si(s)": [2.28], "Si1–Mo(s)": [2.62], "Si4–Mo(s)": [2.53, 2.75], "Si4–Si(s)": [2.62], "H6–Mo(s)": [1.86], "Si7–Mo(s)": [2.52, 2.8], "Si7–Si(s)": [2.64], "H8–Mo(s)": [1.75], "H9–Mo(s)": [1.9]}, "own_bonds_Å": {"Si1–H2": 1.49, "Si1–H3": 1.5, "Si1–Si4": 2.76, "Si4–H5": 1.51, "Si4–H6": 1.63, "Si4–Si7": 2.54, "Si7–H9": 1.62, "Si7–H10": 1.51}, "bader_charge_e": -0.39, "bader_charges_e": {"Si1": 1.41, "Si4": 0.96, "Si7": 1.19}, "work_function_eV": {"clean": 4.92, "with_it": 4.64}, "d_band_centre_of_the_bonded_atoms_when_clean_eV": -0.32, "largest_move_of_a_slab_atom_Å": 0.27, "wavenumbers_cm-1": "97 157 176 202 237 251 291 301 329 339 388 453 494 523 538 567 573 601 655 696 892 1287 1325 1476 1491 1729 2007 2052 2089 2132", "structure_Å": "Si1 0.00 0.00 1.61; H2 0.27 -0.92 2.75; H3 -0.34 1.37 2.12; Si4 2.72 -0.04 1.15; H5 2.49 0.31 2.61; H6 3.39 1.43 0.89; Si7 4.76 -1.56 1.15; H8 6.63 -1.88 0.83; H9 4.22 -3.07 0.98; H10 5.19 -1.72 2.59; Mo(s) 1.09 -0.21 -0.77; Si(s) -1.46 -0.89 0.10; Si(s) 3.69 -0.83 -1.15; Mo(s) 2.91 1.81 -0.86; Mo(s) 6.31 -1.45 -0.83; Mo(s) 4.48 -3.49 -0.85"}, "doubts": ["Some of these results are doubtful; see the notes after them."], "notes_on_the_results": {"doubts": ["In DFT 3 of its 4 starts didn't stay whole, and the lowest of those became SiH2SiH2SiH2* + H*, so this minimum may be a high and short-lived one, whose energy is no guide to how strongly the face binds it."]}, "run_times": ["a search for a fragment's poses with the learned potential PET-MAD (64 atoms): 575 s on 16 vCPUs (AMD EPYC).", "relaxations with a learned potential, and not DFT (64 atoms): 12 s on one shared H100.", "rev-vdW-DF2 relaxation of a slab, 5 runs (54 to 64 atoms): 20 to 177 s each on 16 vCPUs (AMD EPYC, Intel Xeon).", "rev-vdW-DF2 single point on a slab, with a search for lower electronic states, 3 runs (54 to 64 atoms): 14 to 214 s each on 16 vCPUs (AMD EPYC, Intel Xeon).", "r²SCAN+rVV10 single point on a slab, with a search for lower electronic states, 2 runs (54 to 64 atoms): 105 to 392 s each on 16 vCPUs (Intel Xeon).", "optB88-vdW single point on a slab, with a search for lower electronic states, 2 runs (54 to 64 atoms): 19 to 46 s each on 16 vCPUs (AMD EPYC, Intel Xeon).", "RPBE single point on a slab, with a search for lower electronic states, 2 runs (54 to 64 atoms): 16 to 49 s each on 16 vCPUs (AMD EPYC, Intel Xeon).", "rev-vdW-DF2 force constants of an adsorbate by finite differences in the DFT code, 2 runs (64 atoms): 229 to 470 s each on 16 vCPUs (AMD EPYC, Intel Xeon)."]}